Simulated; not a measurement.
{"formula": "Zr3O3N2", "space_group": "Cm", "property": "point defect", "of": {"defect": "interstitial N"}, "method": {"name": "HSE06 supercell at one k-point, with the atoms held where r²SCAN left them after a search in PBEsol, and corrected for its size", "program": "VASP 6.6.1, with our DFT code for the band gap and the permittivities, and pydefect 0.10.1 for the correction"}, "notes": ["Charges from +3 to −3 were calculated, in a supercell of 80 atoms whose images lie 10.6 Å apart. There, at one mean-value k-point, away from Γ, VASP relaxed 34 defect structures with PBEsol, and then, with r²SCAN, the best at each charge that the defect held. A relaxation stops, often at its first step in the second functional, once it is predicted to gain under 4 meV more in the first or 8 meV in the second, and that gain is counted. One that runs out of steps may have up to 50 meV left. The size correction (after Kumagai and Oba) uses a static permittivity of 13 to 25 by axis.", "The search stops at a charge of +3, though the defect has more electrons to lose. So a level may be missing where the Fermi level is low.", "Each charge's spin was chosen at a k-point that splits degenerate levels, and in PBEsol unless another came close there, so a higher one may be the true one. Only its likeliest places were calculated, so a lower one may have been missed. Only the nearest neighbours are listed, so longer bonds may be left out.", "The remaining notes are on the crystal's structure and ground state.", "The gap in r²SCAN is typically 20 to 30% too narrow, by our tests."], "caution": "Some of these results are doubtful; see the notes after them.", "structure": {"cell": {"a": 10.599, "b": 4.053, "c": 10.655, "beta": 90.39}, "sites": [["Zr", "2a", 0, 0, 0], ["Zr", "2a", 0.0025, 0, 0.3707], ["Zr", "2a", 0.0473, 0, 0.6823], ["Zr", "2a", 0.665, 0, 0.1903], ["Zr", "2a", 0.7147, 0, 0.4939], ["Zr", "2a", 0.7173, 0, 0.8711], ["O", "2a", 0.5504, 0, 0.0058], ["O", "2a", 0.6104, 0, 0.6866], ["O", "2a", 0.8093, 0, 0.046], ["O", "2a", 0.8124, 0, 0.3187], ["O", "2a", 0.8975, 0, 0.8155], ["O", "2a", 0.9018, 0, 0.5503], ["N", "2a", 0.0934, 0, 0.1785], ["N", "2a", 0.1531, 0, 0.8607], ["N", "2a", 0.1578, 0, 0.516], ["N", "2a", 0.5596, 0, 0.3595]], "relaxed_in": "r²SCAN", "starting_structure": "a calculated one from the Materials Project"}, "values": {"host_band_gap_eV": 3.88, "stable_charges": [3, 1, 0, -1, -3], "further_charges_may_be_stable": true, "transition_levels": [{"charges": "+3/+1", "above_valence_band_eV": 1.34, "below_conduction_band_eV": 2.54}, {"charges": "+1/0", "above_valence_band_eV": 1.41, "below_conduction_band_eV": 2.47}, {"charges": "0/-1", "above_valence_band_eV": 1.84, "below_conduction_band_eV": 2.04}, {"charges": "-1/-3", "above_valence_band_eV": 2.64, "below_conduction_band_eV": 1.24}]}, "ground_state": {"method": "r²SCAN", "program": "our DFT code", "energy_above_hull_meV_per_atom": 3, "magnetic_order": "none"}, "notes_on_the_results": {"notes": ["VASP then ran HSE06 on eight of the defect's structures and on the perfect cell, with the atoms held. Those are the states that were stable in r²SCAN or might become so, and the hybrid hasn't tested any other charge. The valence-band top is the perfect cell's highest level, moved by r²SCAN's step from its k-point to the true top, and the gap of 3.9 eV is HSE06's by our DFT code.", "As the Fermi level rises through the gap, the defect's charge goes from +3 to +1, then 0, then −1, then −3. (+3/+1) lies 1.34 eV above the valence-band top and 2.54 eV below the conduction-band bottom. It takes more than one electron at once, but there the charge +2 lies 0.06 eV higher, so near that a negative U isn't shown. (+1/0) lies 1.41 eV above the valence-band top and 2.47 eV below the conduction-band bottom. (0/−1) lies 1.84 eV above the valence-band top and 2.04 eV below the conduction-band bottom. (−1/−3) lies 2.64 eV above the valence-band top and 1.24 eV below the conduction-band bottom. It takes more than one electron at once (negative U), and there the charge −2 lies 1.09 eV higher.", "Counting from the valence-band top, the study from r²SCAN's energies, in the same gap, has (+3/+1) at 1.32 eV; (+1/0) at 1.41 eV; (0/−1) at 1.83 eV; (−1/−3) at 2.50 eV.", "At a charge of −3, it has 4 Zr at 2.05 to 2.15 Å, and one O atom has moved 1.9 Å away from it. At a charge of −1, it has 1 N at 1.43 Å. At a charge of 0, with one unpaired electron and 76% of the atoms' spin on two N, it has 1 N at 1.34 Å. At a charge of +1, with two unpaired electrons and 73% of the atoms' spin on two N, it has 1 N at 1.27 Å. At a charge of +3, it has 1 N at 1.13 Å, and one N atom has moved 1.2 Å towards it.", "At a charge of +3, HSE06 leaves a force of 1.5 eV/Å, net of any in the perfect cell, on an atom, so that state might gain up to some tenths of an eV by relaxing.", "HSE06 often makes so wide a gap too narrow, by a few tenths of an eV or, in the widest, by over 2 eV, so levels may lie further from one edge or both than is given, and one just inside the true gap may be missed."], "on_the_method": {"known_error": "This sort of defect wasn't checked systematically, but donors' levels deeper than 0.1 eV were 0.3 eV from measured ones on average, and anion vacancies' 0.5 eV."}}, "run_times": {"this_property": ["Our DFT code, r²SCAN single point (16 atoms, 48 k-points): 8 s on 4 vCPUs (AMD EPYC).", "Our DFT code, HSE06 single point with band energies (16 atoms, 24 k-points, bands at 4 k-points): 72 s on 16 vCPUs (AMD EPYC).", "Our DFT code, r²SCAN single point with band energies (16 atoms, 98 k-points, bands at 4 k-points): 15 s on 4 vCPUs (AMD EPYC).", "Our DFT code, r²SCAN DFPT Γ-point phonons, permittivity and Born charges with their ground state (16 atoms, 48 k-points, further k-points of its own for the field's response): 48 s on 16 vCPUs (AMD EPYC).", "pydefect, finite-size charge corrections, 54 runs: 2 to 9 s each on 4 vCPUs, summing to 2.8 min.", "Its runs, timed or not, include those on the perfect crystal, and the semilocal search for the defect's structures."]}}